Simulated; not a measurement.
{"formula": "Ca2Au3Ga4Ge", "space_group": "P-4m2", "property": "plasma frequency and Fermi velocity", "method": {"name": "r²SCAN", "program": "The DFT code and BoltzTraP2 26.3.1", "known_error": "In our tests on 28 metals, its plasma frequencies missed the measured ones by 13% in the median and were mostly too high, most of all in the magnets Fe and FeSn, at 1.7 and 2.6 times the measured."}, "notes": ["BoltzTraP2 interpolated the bands from 654 irreducible k-points. The sums over the Fermi surface are at 300 K, without spin–orbit coupling. The plasma frequency is Drude's, unscreened. All electrons are taken to have one mean free path λ, which isn't calculated. Correlations that make electrons heavier are left out."], "values": {"plasma_frequency_eV": 5.22, "rms_fermi_velocity_1e5_m_per_s": 7.54, "resistivity_times_mean_free_path_1e-16_ohm_m2": 14.1, "lowest_plasma_frequency_eV": 4.03, "highest_plasma_frequency_eV": 5.73, "resistivity_times_mean_free_path_along_best_axis_1e-16_ohm_m2": 11.9, "resistivity_times_mean_free_path_along_worst_axis_1e-16_ohm_m2": 22.1}, "structure": {"cell": {"a": 4.284, "c": 10.977}, "sites": [["Ca", "2g", 0, 0.5, 0.2501], ["Au", "1a", 0, 0, 0], ["Au", "2g", 0, 0.5, 0.6351], ["Ga", "1c", 0.5, 0.5, 0.5], ["Ga", "1d", 0, 0, 0.5], ["Ga", "2g", 0, 0.5, 0.8622], ["Ge", "1b", 0.5, 0.5, 0]], "relaxed_in": "r²SCAN", "starting_structure": "a calculated one from the Alexandria database"}, "ground_state": {"method": "r²SCAN", "program": "dft", "energy_above_hull_meV_per_atom": 23, "magnetic_order": "none"}, "notes_on_the_results": {"notes": ["The plasma frequency is 5.73 eV in the ab plane and 4.03 along c, with a root mean square of 5.22. On their own k-mesh, these sums have 0.37 states per eV and atom at the Fermi level.", "The resistivity times λ is 11.9 × 10⁻¹⁶ Ω m² in the ab plane and 22.1 along c, with a harmonic mean of 14.1."]}, "run_times": {"this_property": ["r²SCAN single point with band energies (10 atoms, 256 k-points, bands at 50 k-points): 32 s on 4 vCPUs (AMD EPYC).", "r²SCAN single point with band energies, 6 runs (10 atoms, 256 k-points): from 16 s (bands at 105 k-points) to 40 s (bands at 654 k-points) on 16 vCPUs (AMD EPYC), summing to 3.0 min.", "BoltzTraP2, band interpolation and Boltzmann transport, 4 runs (10 atoms, 6 bands): from 5 s (105 irreducible k-points) to 11 s (654 irreducible k-points) on 4 vCPUs (AMD EPYC), summing to 30 s.", "Together these used 52 vCPU-minutes."]}}